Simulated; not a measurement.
{"formula": "CdZnTe2", "space_group": "Cm", "property": "point defect", "of": {"defect": "Al on Zn's site", "site": ["Zn", "2a", 0.7496, 0, 0.4172]}, "method": {"name": "HSE06 supercell at one k-point, with the atoms held where r²SCAN+rVV10 left them after a search in PBEsol, and corrected for its size", "program": "VASP 6.6.1, with our DFT code for the band gap and the permittivities, and pydefect 0.10.1 for the correction"}, "notes": ["Charges from +1 to −1 were calculated, in a supercell of 48 atoms whose images lie 10.6 Å apart. There, at one mean-value k-point, away from Γ, VASP relaxed 13 defect structures with PBEsol, and then, with r²SCAN+rVV10, the best at each charge that the defect held. A relaxation stops, often at its first step in the second functional, once it is predicted to gain under 4 meV more in the first or 8 meV in the second, and that gain is counted. One that runs out of steps may have up to 50 meV left. The size correction (after Kumagai and Oba) uses a static permittivity of 10.0 to 10.6 by axis. Of two sites it is on the one that is lowest at a charge of +1, by 0.01 eV in PBEsol. Its other charges were started only there, and on another site its levels may differ.", "Only the nearest neighbours are listed, so longer bonds may be left out.", "A shallow level's depth isn't the hybrid's own, since the model takes its mass and permittivity from the study in r²SCAN.", "The remaining notes are on the crystal's structure and ground state.", "The gap in r²SCAN+rVV10 is typically 20 to 30% too narrow, by our tests.", "With spin–orbit coupling a gap in r²SCAN+rVV10 is usually too narrow, so it needn't be nearer the real one than the gap without."], "values": {"host_band_gap_eV": 1.84, "stable_charges": [1, 0], "transition_levels": [{"charges": "+1/0", "above_valence_band_eV": 1.82, "below_conduction_band_eV": 0.02, "kind": "shallow donor"}]}, "structure": {"cell": {"a": 16.469, "b": 4.433, "c": 7.714, "beta": 117.39}, "sites": [["Cd", "2a", 0, 0, 0], ["Cd", "2a", 0.2414, 0, 0.9093], ["Zn", "2a", 0.4921, 0, 0.4873], ["Zn", "2a", 0.7496, 0, 0.4172], ["Te", "2a", 0.0501, 0, 0.6985], ["Te", "2a", 0.3097, 0, 0.3185], ["Te", "2a", 0.5676, 0, 0.248], ["Te", "2a", 0.8088, 0, 0.7966]], "relaxed_in": "r²SCAN+rVV10", "starting_structure": "a calculated one from the Alexandria database"}, "ground_state": {"method": "r²SCAN+rVV10", "program": "our DFT code", "energy_above_hull_meV_per_atom": 19, "magnetic_order": "none"}, "notes_on_the_results": {"notes": ["VASP then ran HSE06 on three of the defect's structures and on the perfect cell, with the atoms held. Those are the states that were stable in r²SCAN or might become so, and the hybrid hasn't tested any other charge. The valence-band top is the perfect cell's highest level, moved by r²SCAN's step from its k-point to the true top, and the gap of 1.8 eV is HSE06's by our DFT code. These values leave out spin–orbit coupling, which narrows the ground state's gap by 0.25 eV.", "As the Fermi level rises through the gap, the defect's charge goes from +1 to 0. (+1/0) is shallow: no deeper state of its electron was found, and a hydrogen-like model with a calculated band mass of 0.12 free-electron masses binds it by roughly 0.016 eV. No negative state was found to be stable in the gap (though the crossing (+1/−1) lies only 0.18 eV inside the conduction band).", "Counting from the valence-band top, the study from r²SCAN+rVV10's energies, in the same gap, has (+1/0) shallow, about 0.016 eV from the conduction-band bottom by a hydrogen-like model.", "At a charge of +1, it has 4 Te at 2.62 to 2.68 Å, where Zn had 4 Te at 2.63 to 2.68 Å.", "The remaining notes are on the crystal's structure and ground state.", "Another structure of this formula, one from the Materials Project in space group I-42d, lies 15 meV per atom below the crystal."], "on_the_method": {"known_error": "Twenty donors' levels were 0.13 eV from measured ones on average, but the eight deeper than 0.1 eV were 0.3 off and the worst 1.2."}}, "run_times": {"this_property": ["Our DFT code, r²SCAN single point, 2 runs (8 atoms): 11 s (45 k-points) and 26 s (160 k-points) on 4 vCPUs (AMD EPYC).", "Our DFT code, r²SCAN single point with band energies, 2 runs (8 atoms, 45 k-points): 12 s (bands at 5 k-points) and 32 s (bands at 92 k-points) on 4 vCPUs (AMD EPYC).", "Our DFT code, HSE06 single point (8 atoms, 72 k-points): 2.5 min on 16 vCPUs (AMD EPYC).", "Our DFT code, r²SCAN single point with band energies (8 atoms, 80 k-points, bands at 4 k-points): 19 s on 4 vCPUs (AMD EPYC).", "Our DFT code, r²SCAN DFPT Γ-point phonons, permittivity and Born charges with their ground state (8 atoms, 96 k-points, 450-point k-mesh for the density and further k-points of its own for the field's response): 2.1 min on 16 vCPUs (AMD EPYC).", "pydefect, finite-size charge corrections, 20 runs: 2 to 4 s each on 4 vCPUs (AMD EPYC), summing to 58 s.", "Its runs, timed or not, include those on the perfect crystal, and the semilocal search for the defect's structures."]}}